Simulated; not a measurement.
{"formula": "CrVAsO6", "space_group": "P4_2nm", "property": "infrared spectrum", "method": {"name": "r²SCAN+U (U = 1 eV on Cr and 1 eV on V), from the harmonic vibrations at Γ and the Born charges, with those charges from Berry phases, and with the electronic permittivity in HSE06", "program": "dft", "known_error": "In our tests of r²SCAN on 200 measured infrared and Raman lines of 41 crystals, half of the frequencies were within 1.6% and nine in ten within 7%, soft ones worst, but no intensity was compared with a measurement; none of those tests was on a magnet."}, "notes": ["In our tests HSE06's electronic permittivity was 5% below the measured one in MnO, and 7 to 25% below PBEsol+U's in four oxides.", "By symmetry, the optical modes are 3B1 + 9B2, seen in Raman spectra alone; 8A1 + 14E, seen in both Raman and infrared spectra; and 3A2, seen in neither.", "Only a few kinds of bond are examined in naming a mode's motion, so it may also stretch others.", "The lines are at their harmonic, transverse frequencies. Stability away from Γ wasn't calculated. Intensities are areas, averaged over directions and for a mole of the formula as it's written. A relative one has the largest as 100, and is null where symmetry forbids the line. Brackets give the direction of the field that is absorbed. Only the main shares of the kinetic energy are given.", "The remaining notes are on the crystal's structure and ground state.", "In our tests on oxides, the gap in r²SCAN with a U missed measured ones by 0.5 eV on average, and was about as often too wide as too narrow.", "r²SCAN+U can choose the wrong magnetic order, or give one to a crystal that really has none."], "structure": {"cell": {"a": 4.441, "c": 8.74}, "sites": [["Cr", "2a", 0, 0, 0], ["V", "2a", 0, 0, 0.3309], ["As", "2a", 0, 0, 0.6642], ["O", "4c", 0.1883, 0.1883, 0.503], ["O", "4c", 0.1944, 0.1944, 0.8217], ["O", "4c", 0.2077, 0.2077, 0.1662]], "relaxed_in": "r²SCAN+U (U = 1 eV on Cr and 1 eV on V)", "starting_structure": "a calculated one from the Alexandria database"}, "values": {"infrared_active_lines": 22, "strongest_line_cm-1": 478, "its_intensity_km_per_mol": 3451, "total_intensity_km_per_mol": 11287, "highest_polar_longitudinal_frequency_cm-1": 825, "lines": [{"frequency_cm-1": 148, "symmetry": "E (⊥ c)", "relative_intensity": 4, "raman_active": true, "kinetic_energy": "As 53%, V 35%"}, {"frequency_cm-1": 156, "symmetry": "B1", "relative_intensity": null, "raman_active": true, "kinetic_energy": "O 100%"}, {"frequency_cm-1": 207, "symmetry": "E (⊥ c)", "relative_intensity": 0, "raman_active": true, "kinetic_energy": "Cr 52%, V 28%, O 15%"}, {"frequency_cm-1": 225, "symmetry": "B2", "relative_intensity": null, "raman_active": true, "kinetic_energy": "As 46%, Cr 23%, V 22%"}, {"frequency_cm-1": 237, "symmetry": "A2", "relative_intensity": null, "raman_active": false, "kinetic_energy": "O 100%"}, {"frequency_cm-1": 277, "symmetry": "E (⊥ c)", "relative_intensity": 67, "raman_active": true, "kinetic_energy": "O 44%, V 34%"}, {"frequency_cm-1": 311, "symmetry": "A2", "relative_intensity": null, "raman_active": false, "kinetic_energy": "O 100%"}, {"frequency_cm-1": 319, "symmetry": "E (⊥ c)", "relative_intensity": 0, "raman_active": true, "kinetic_energy": "O 59%, V 24%"}, {"frequency_cm-1": 325, "symmetry": "B2", "relative_intensity": null, "raman_active": true, "kinetic_energy": "Cr 55%, O 25%, As 20%"}, {"frequency_cm-1": 332, "symmetry": "E (⊥ c)", "relative_intensity": 5, "raman_active": true, "kinetic_energy": "As 37%, Cr 26%, O 19%"}, {"frequency_cm-1": 344, "symmetry": "B2", "relative_intensity": null, "raman_active": true, "kinetic_energy": "V 52%, O 31%"}, {"frequency_cm-1": 347, "symmetry": "E (⊥ c)", "relative_intensity": 11, "raman_active": true, "kinetic_energy": "O 74%, As 19%"}, {"frequency_cm-1": 361, "symmetry": "E (⊥ c)", "relative_intensity": 22, "raman_active": true, "kinetic_energy": "O 66%, Cr 26%"}, {"frequency_cm-1": 375, "symmetry": "A1 (∥ c)", "relative_intensity": 7, "raman_active": true, "kinetic_energy": "Cr 57%, As 26%"}, {"frequency_cm-1": 388, "symmetry": "B1", "relative_intensity": null, "raman_active": true, "kinetic_energy": "O 100%"}, {"frequency_cm-1": 399, "symmetry": "E (⊥ c)", "relative_intensity": 11, "raman_active": true, "kinetic_energy": "Cr 31%, As 29%, V 25%"}, {"frequency_cm-1": 402, "symmetry": "A1 (∥ c)", "relative_intensity": 0, "raman_active": true, "kinetic_energy": "V 59%, As 39%"}, {"frequency_cm-1": 447, "symmetry": "B1", "relative_intensity": null, "raman_active": true, "kinetic_energy": "O 100%"}, {"frequency_cm-1": 470, "symmetry": "A2", "relative_intensity": null, "raman_active": false, "kinetic_energy": "O 100%"}, {"frequency_cm-1": 478, "symmetry": "A1 (∥ c)", "relative_intensity": 100, "raman_active": true, "kinetic_energy": "O 64%, Cr 22%", "motion": "stretches V–O and As–O"}, {"frequency_cm-1": 505, "symmetry": "E (⊥ c)", "relative_intensity": 1, "raman_active": true, "kinetic_energy": "O 95%", "motion": "stretches V–O"}, {"frequency_cm-1": 518, "symmetry": "E (⊥ c)", "relative_intensity": 10, "raman_active": true, "kinetic_energy": "O 96%", "motion": "stretches As–O and V–O"}, {"frequency_cm-1": 552, "symmetry": "E (⊥ c)", "relative_intensity": 1, "raman_active": true, "kinetic_energy": "O 94%", "motion": "stretches As–O"}, {"frequency_cm-1": 559, "symmetry": "B2", "relative_intensity": null, "raman_active": true, "kinetic_energy": "O 92%"}, {"frequency_cm-1": 559, "symmetry": "E (⊥ c)", "relative_intensity": 15, "raman_active": true, "kinetic_energy": "O 97%"}, {"frequency_cm-1": 564, "symmetry": "A1 (∥ c)", "relative_intensity": 0, "raman_active": true, "kinetic_energy": "O 99%", "motion": "stretches As–O"}, {"frequency_cm-1": 594, "symmetry": "B2", "relative_intensity": null, "raman_active": true, "kinetic_energy": "O 97%", "motion": "stretches As–O"}, {"frequency_cm-1": 611, "symmetry": "E (⊥ c)", "relative_intensity": 23, "raman_active": true, "kinetic_energy": "O 89%", "motion": "stretches V–O"}, {"frequency_cm-1": 620, "symmetry": "A1 (∥ c)", "relative_intensity": 1, "raman_active": true, "kinetic_energy": "O 99%"}, {"frequency_cm-1": 636, "symmetry": "A1 (∥ c)", "relative_intensity": 2, "raman_active": true, "kinetic_energy": "O 98%"}, {"frequency_cm-1": 654, "symmetry": "E (⊥ c)", "relative_intensity": 44, "raman_active": true, "kinetic_energy": "O 92%", "motion": "stretches As–O"}, {"frequency_cm-1": 687, "symmetry": "B2", "relative_intensity": null, "raman_active": true, "kinetic_energy": "O 77%, V 17%", "motion": "stretches V–O"}, {"frequency_cm-1": 703, "symmetry": "B2", "relative_intensity": null, "raman_active": true, "kinetic_energy": "O 77%"}, {"frequency_cm-1": 759, "symmetry": "B2", "relative_intensity": null, "raman_active": true, "kinetic_energy": "O 92%", "motion": "stretches As–O and V–O"}, {"frequency_cm-1": 764, "symmetry": "A1 (∥ c)", "relative_intensity": 0, "raman_active": true, "kinetic_energy": "O 100%", "motion": "stretches As–O and V–O"}, {"frequency_cm-1": 782, "symmetry": "A1 (∥ c)", "relative_intensity": 0, "raman_active": true, "kinetic_energy": "O 99%"}, {"frequency_cm-1": 810, "symmetry": "B2", "relative_intensity": null, "raman_active": true, "kinetic_energy": "O 100%"}]}, "ground_state": {"method": "r²SCAN+U", "program": "dft", "energy_above_hull_meV_per_atom": 0, "magnetic_order": "antiferromagnetic"}, "notes_on_the_results": {"notes": ["The Born charges, as means over directions and each element's atoms, are 3.25 for Cr, 5.68 for V, 5.54 for As and −2.41 for O. A line's dipole needn't follow from the mean Born charges, since their principal values run from 2.51 to 3.73 for Cr, from 4.18 to 7.00 for V and from −4.24 to −1.20 for O."]}, "run_times": {"this_property": ["r²SCAN+U finite-difference Γ-point phonons with their ground state (18 atoms, 128 k-points, spin-polarised): 6.9 min on 16 vCPUs (AMD EPYC).", "r²SCAN+U single point with Berry-phase polarisation, 22 runs (18 atoms, 405 k-points, spin-polarised): 24 to 72 s each on 16 vCPUs (AMD EPYC), summing to 17 min.", "HSE06 single point (18 atoms, 75 k-points, spin-polarised): 3.1 min on 16 vCPUs (AMD EPYC).", "HSE06 DFPT permittivity and Born charges with their ground state (18 atoms, 75 k-points, further k-points of its own for the field's response, spin-polarised): 5.4 min on 32 vCPUs (AMD EPYC).", "Together these used 10 vCPU-hours."]}}